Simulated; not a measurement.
{"step": "Al(C2H5)2(acac)* → Al(C2H5)2* + acac*", "abbreviations": {"acac": "acetylacetonate, C5H7O2"}, "face": "Ni₂Al₃(10-11)", "about": "Part of a network of reactions for the thermal atomic layer deposition of Ni2Al3 on itself. The slab was cut from the crystal at rev-vdW-DF2's lattice (a = 4.023, c = 4.895 Å), and is 8.5 Å thick, with its lowest 56% of atoms held and Al outermost. In rev-vdW-DF2 it had the lowest surface energy of 27 endings of 9 low-index faces that aren't polar, each in its smallest cell, at chemical potentials midway between those of the film's equilibria with its two neighbouring solids. In rev-vdW-DF2's tests of this slab with Cl, CO and an adatom, a finer k-mesh than the energies' moved an energy of adsorption by up to 0.01 eV (0.9%), a wider cell (where the site was the same) by 0.01 eV (0.9%), and more held layers by 0.04 eV (2.9%), where the percentages are of those energies' mean size.", "method": "Plane-wave PAW DFT in our DFT code. rev-vdW-DF2 made the structures and vibrations, from starts that learned potentials proposed, and r²SCAN+rVV10, optB88-vdW and RPBE are single points on those structures. optB88-vdW is close kin to rev-vdW-DF2, so their agreement shows little, and RPBE has no dispersion, so it binds large fragments too weakly. A star marks what is adsorbed. Each fragment is alone in its cell on a clean face, where a film that grows is crowded and rough. Energies are electronic, with no zero-point energy unless they say so. The slab is Al96Ni48, with its lowest 80 atoms held, in a cell of 1.93 nm² by 27.5 Å, with a dipole correction. Its k-mesh is 2×2 shifted for structures and 3×3 for energies, which are extrapolated from a Gaussian smearing of 0.2 eV. Each energy had a search for lower electronic states. rev-vdW-DF2's also tested for a magnet, and the other methods have spin only where it found one. Wavenumbers are with the slab held still, so by the reduced mass the stretch of a bond to one of its atoms is too low, by up to about half where that atom is much the lighter. Reactants and products are each at their lowest found, and apart, from runs that aren't among those timed here. Free molecules and solids were relaxed in rev-vdW-DF2 too, in cells and meshes of their own, and each method has one cutoff for them and the slab. Atoms count as bonded within 1.22 times the sum of their covalent radii plus 0.1 Å, and hollows of different stacking aren't told apart.", "search": "The learned potential PET-MAD began 32 scans, and refined the lowest. Another learned potential climbed from 32 copies of the lowest tops. DFT tried 3 of the lowest paths, and a lower one may exist. Moves between sites and conformers are taken to be faster than the step. One calculator jumped between all these structures, which is the likely cause of any warning on its trajectory's energy.", "known_errors": ["Against 15 barriers of small molecules on Ru, Rh, Ir and NiAl, derived from measurements (three are those of functionals that match molecular beams, one of them RPBE), the mean absolute error was 0.41 eV (46% of the mean size) in rev-vdW-DF2, 0.50 (55%) in r²SCAN+rVV10, 0.35 (39%) in optB88-vdW and 0.16 (18%) in RPBE. On average rev-vdW-DF2 put the 7 from the gas 0.56 eV (77%) too low, the 5 splittings on the surface 0.29 eV (31%) too low and the 3 recombinations 0.28 eV (22%) too high. In rev-vdW-DF2, 29 differences between them of over 0.2 eV (0.87 on average) were 58% off, and 86% had the right sign. So rev-vdW-DF2 missed our pass mark (0.2 eV and 25%, with differences under 50% off and 85% right in sign). RPBE met it. Trends between faces are barely tested. No measured case had a halogen, a precursor or a large ligand, or was on Mo or a silicide.", "In all 26 whole reactions that were checked against tabulated enthalpies (of metal halides, carbonyls and RuO₄), all four methods put the way from the gaseous precursor to the film too far uphill, by a mean 1.6 to 1.9 eV a molecule (47% to 57% of the mean size). Their spread doesn't show this error, and how it's shared among the steps is unknown.", "A random 162 steps were searched again on PET-MAD alone, about three times as hard and from another seed. In rev-vdW-DF2 its top was over 0.1 eV lower (about 14% of a typical barrier) in 24, and that much higher in 11. Only 10 of the lower ones were converged saddles that lead to the products, and those were at most 0.5 eV lower.", "As a test of the program alone, VASP made r²SCAN+rVV10 single points on the same structures for 1099 steps of smaller fragments without spin. Its barriers differed from our DFT code's by a mean 0.004 eV (0.6% of their mean size), and by at most 0.03."], "outcome": "In DFT a rough band between a minimum of the reactants and one of the products showed no saddle above both, so the top is the highest minimum on it.", "top_above_the_reactants_eV": {"rev-vdW-DF2": 1.07, "r²SCAN+rVV10": 1.19, "optB88-vdW": 1.11, "RPBE": 0.89, "range": "0.30 eV, 28% of their mean size (0.12 eV without RPBE)"}, "top_above_the_free_molecule_eV": {"rev-vdW-DF2": -1.7, "r²SCAN+rVV10": -1.79, "optB88-vdW": -1.81, "RPBE": 0.09, "range": "1.90 eV, 141% of their mean size (0.11 eV without RPBE)", "signs": "differ, but only by RPBE's"}, "reaction_energy_eV": {"rev-vdW-DF2": 0.44, "r²SCAN+rVV10": 0.38, "optB88-vdW": 0.52, "RPBE": 0.34, "range": "0.18 eV, 43% of their mean size (0.14 eV without RPBE)", "signs": "agree"}, "rates": {"about": "By transition-state theory, at kT/h over the highest in free energy of the top and the two sides, with no tunnelling, diffusion or count of equivalent paths. Where two fragments meet, a constant is per site, and is to be multiplied by both coverages. The adsorbate's atoms vibrate harmonically on a rigid slab, with imaginary modes and those under 50 cm⁻¹ raised to that, which understates the entropy of what is loosely bound.", "°C": [200, 300, 400], "forward": {"rev-vdW-DF2_zero_point_change_to_the_top_eV": -0.04, "rev-vdW-DF2_prefactor_over_the_top_at_300_°C_per_s": "9.8e+13", "log10_rate_constant_per_s": {"rev-vdW-DF2": [3.0, 5.0, 6.5], "r²SCAN+rVV10": [1.7, 3.9, 5.5], "optB88-vdW": [2.5, 4.6, 6.1], "RPBE": [4.8, 6.6, 7.8], "range": [3.1, 2.7, 2.3], "range_without_RPBE": [1.3, 1.1, 1.0]}}, "backward": {"rev-vdW-DF2_zero_point_change_to_the_top_eV": -0.02, "rev-vdW-DF2_prefactor_over_the_top_at_300_°C_per_s": "4.3e+13", "log10_rate_constant_per_s": {"rev-vdW-DF2": [7.0, 8.2, 9.1], "r²SCAN+rVV10": [5.1, 6.7, 7.8], "optB88-vdW": [7.3, 8.5, 9.4], "RPBE": [7.8, 8.9, 9.7], "range": [2.7, 2.2, 1.9], "range_without_RPBE": [2.2, 1.8, 1.6]}}, "from_the_gas": {"about": "Of an ideal gas that is trapped at every collision, and then either leaves or takes this step, on 15 sites a nm².", "collisions_per_site_and_s_at_10_Pa": [5900.0, 5400.0, 5000.0], "log10_chance_per_collision": {"rev-vdW-DF2": [0.0, 0.0, 0.0], "r²SCAN+rVV10": [0.0, 0.0, 0.0], "optB88-vdW": [0.0, 0.0, 0.0], "RPBE": [-7.0, -6.8, -6.6], "range": [7.0, 6.8, 6.6], "range_without_RPBE": [0.0, 0.0, 0.0]}}}, "in_rev-vdW-DF2": {"apart": {"Al(C2H5)2(acac)*": "C to 1 Al (×2); O to 1 Al (×2)", "Al(C2H5)2*": "Al to 4 Al; C to 1 Al", "acac*": "O to 1 Al; C to 1 Al (×2); O to 2 Al"}, "along_the_path": {"before": {"eV_against_the_top_on_the_structures_mesh": -1.08, "parting_Al1–O21_Å": 1.88, "bonded": "C to 1 Al (×2); O to 1 Al (×2)"}, "top": {"eV_against_the_top_on_the_structures_mesh": 0.0, "parting_Al1–O21_Å": 3.01, "bonded": "Al to 4 Al; C to 1 Al (×2); O to 1 Al (×2)"}, "after": {"eV_against_the_top_on_the_structures_mesh": 0.0, "parting_Al1–O21_Å": 3.01, "bonded": "Al to 4 Al; C to 1 Al (×2); O to 1 Al (×2)"}}, "at_the_top": {"bonds_to_the_slab_Å": {"Al1–Al(s)": [2.56, 2.78, 2.84, 3.06], "C20–Al(s)": [2.09], "O21–Al(s)": [1.78], "C22–Al(s)": [2.53], "O29–Al(s)": [1.8]}, "own_bonds_Å": {"Al1–C2": 1.99, "C2–C5": 1.53, "Al1–C9": 2.06, "C9–C12": 1.53, "C16–C20": 1.53, "C20–O21": 1.43, "C20–C22": 1.5, "C22–C24": 1.39, "C24–C25": 1.5, "C24–O29": 1.33}, "bader_charge_e": -2.17, "bader_charges_e": {"Al1": 1.62, "C2": -0.63, "C5": 0.03, "C9": -0.75, "C12": 0.02, "C16": 0.03, "C20": -0.02, "O21": -1.31, "C22": -0.24, "C24": 0.58, "C25": 0.02, "O29": -1.35}, "work_function_eV": {"clean": 3.88, "with_it": 3.86}, "largest_move_of_a_slab_atom_Å": 0.45, "wavenumbers_cm-1": "46 54 61 66 82 88 94 106 115 126 139 146 154 164 184 217 222 228 237 239 281 284 326 342 380 442 467 471 506 551 575 584 595 662 799 846 866 882 897 929 934 942 971 985 998 1004 1009 1048 1120 1145 1154 1182 1194 1213 1326 1337 1342 1353 1358 1364 1392 1405 1414 1418 1425 1433 1436 1441 1448 1497 2841 2891 2899 2904 2906 2907 2911 2950 2954 2958 2963 2965 2972 2985 2987 3029 3041", "structure_Å": "Al1 0.00 0.00 2.10; C2 0.50 1.01 3.73; H3 -0.41 1.53 4.06; H4 0.71 0.24 4.50; C5 1.68 1.99 3.65; H6 1.92 2.44 4.63; H7 1.46 2.82 2.95; H8 2.59 1.49 3.28; C9 -1.47 -1.35 2.60; H10 -2.04 -0.64 3.23; H11 -2.28 -1.80 1.99; C12 -0.82 -2.47 3.42; H13 -1.56 -3.06 3.99; H14 -0.08 -2.08 4.14; H15 -0.27 -3.17 2.76; C16 -2.05 3.90 3.11; H17 -2.15 3.36 4.07; H18 -0.98 3.93 2.84; H19 -2.39 4.94 3.25; C20 -2.84 3.20 2.01; O21 -2.35 1.86 1.85; C22 -4.31 3.21 2.33; H23 -4.64 4.12 2.85; C24 -5.20 2.15 2.44; C25 -6.45 2.27 3.26; H26 -6.63 3.29 3.61; H27 -6.36 1.60 4.14; H28 -7.33 1.91 2.69; O29 -5.02 0.94 1.90; Al(s) -1.33 -1.34 0.05; Al(s) 0.67 1.64 -0.12; Al(s) -1.98 1.33 0.19; Al(s) 1.47 -1.00 0.25; Al(s) -2.61 4.11 0.14; Al(s) -5.31 3.52 0.03; Al(s) -4.84 0.76 0.12"}}, "notes": ["Whatever has over nine atoms other than H is in a wider cell than the rest. Each energy is taken against its own cell's clean slab.", "No barrier was sought between the gas and its adsorbed state."], "run_times": ["a search for a fragment's poses with the learned potential PET-MAD (173 atoms): 1,423 s on 16 vCPUs (AMD EPYC).", "a search for a step's saddles with the learned potential PET-MAD (173 atoms): 3,669 s on 16 vCPUs (Intel Xeon).", "rev-vdW-DF2 search for a saddle and its ends in our DFT code, with the learned potential PET-MAD choosing the steps (173 atoms): 8,473 s on 16 vCPUs (AMD EPYC).", "rev-vdW-DF2 relaxation of a slab in our DFT code (144 atoms): 128 s on 16 vCPUs (Intel Xeon).", "rev-vdW-DF2 single point on a slab in our DFT code, with a search for lower electronic states, 2 runs (144 atoms): 99 to 707 s each on 16 vCPUs (AMD EPYC, Intel Xeon).", "r²SCAN+rVV10 single point on a slab in our DFT code, with a search for lower electronic states, 2 runs (144 to 173 atoms): 380 to 398 s each on 16 vCPUs (AMD EPYC, Intel Xeon).", "optB88-vdW single point on a slab in our DFT code, with a search for lower electronic states, 2 runs (144 to 173 atoms): 102 to 196 s each on 16 vCPUs (AMD EPYC).", "RPBE single point on a slab in our DFT code, with a search for lower electronic states, 2 runs (144 to 173 atoms): 76 to 215 s each on 16 vCPUs (AMD EPYC, Intel Xeon).", "searches for saddles and their ends with a learned potential, and not DFT (173 atoms): 37 s on one shared H100.", "a run of our DFT code that needed more memory (173 atoms): 333 s on 16 vCPUs (AMD EPYC).", "rev-vdW-DF2 single point on a slab in our DFT code, with a search for lower electronic states (173 atoms): 590 s on 32 vCPUs (Intel Xeon).", "rev-vdW-DF2 force constants of an adsorbate by finite differences in our DFT code, 5 runs (173 atoms): 1,278 to 4,585 s each on 16 vCPUs (AMD EPYC, Intel Xeon)."]}